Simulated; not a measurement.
{"material": "amorphous SiO₂/largely crystalline HfO₂ with an oxide layer of 50% B and 50% Mg", "family": "dipole layers between amorphous silica and largely crystalline hafnia", "design": {"dopant": "Mg", "codopant": "B", "share": 50}, "added_cations_1e14_per_cm2": {"B": 3.63, "Mg": 3.63}, "method": "Learned potentials made this structure. NEP89 quenched the two films, and PET-MAD relaxed them, and then, with every mass set to 25 u, melted the middle of the stack at 5000 K, held it at 3200 K for 4.5 ps, cooled it to 1400 K in 9 ps and then to 100 K, and relaxed it. r²SCAN at 500 eV (PAW, Γ point, dipole correction) then relaxed it for up to 12 steps, towards 0.12 eV/Å. Atoms tagged 0 stayed where the potentials put them, and those tagged 2 moved as one body. The undoped stacks' and crystalline oxides' values were calculated beforehand in the DFT code, with the same PAW files. A threshold shift is the vacuum step of a blank, which is the same stack with a layer of HfO₂, less this stack's.", "check_against_measurements": "This method missed its check: for six elements, differences between mean shifts were 0.32 V off, where 0.25 was allowed and predicting no change gives 0.44. That supports a large change's direction, and not its size. The other quantities are unchecked.", "limits": "There is no silicon channel, gate metal or fixed charge, and the layer was put at the interface by hand. The potentials have no explicit long-range electrostatics. PET-MAD's energies favour large dipoles more than r²SCAN's do, so it probably exaggerates differences between layers. The slab's free faces can set its gap. The melt's height is fixed by an assumed volume for each oxide, which the added thickness mostly repeats.", "note": "This is one small glass. Its step scatters from glass to glass by 0.6 to 1.2 V, depending on the layer, so only the mean of many is a prediction. A state's shares are as the DFT code divides it among the atoms, and another division would give other shares.", "zero_of_the_shifts": "The blank only adds HfO₂ to HfO₂, which should shift nothing, yet its vacuum step lies 0.26 ± 0.05 V from that of the stack with no layer, for an unknown cause. So the zero of these shifts is unsure by about that much, and those from the blank were mostly more negative than the measured ones. This layer's mean shift is negative from the blank and positive from the stack with no layer, so the calculation doesn't show which way it moves a threshold.", "threshold_shift_of_all_cells_V": {"mean": -0.23, "standard_error": 0.079, "cells": 127, "mean_from_the_stack_with_no_layer": 0.039}, "r2SCAN": {"vacuum_step_hafnia_less_silica_eV": -1.436, "slab_gap_eV": 3.888, "highest_filled_state_shares": {"O": 0.94, "Si": 0.0, "Hf": 0.01, "B": 0.02, "Mg": 0.03}, "lowest_empty_state_shares": {"O": 0.41, "Si": 0.0, "Hf": 0.59, "B": 0.0, "Mg": 0.0}, "threshold_shift_V": -0.209, "largest_force_left_eV_per_angstrom": 0.112, "dopants": {"B": {"effective_coordination_number": 2.97, "oxygen_bond_angstrom": 1.374, "share_of_its_oxygens_on_Si": 0.08, "share_of_its_oxygens_on_Hf": 0.67}, "Mg": {"effective_coordination_number": 3.99, "oxygen_bond_angstrom": 2.047, "share_of_its_oxygens_on_Si": 0.08, "share_of_its_oxygens_on_Hf": 0.67}}, "Si_O_Si_bridges": 48, "oxygens_on_one_Si": 1, "O_O_bonds": 0}, "structure_from_the_learned_potentials": {"cell_angstrom": [10.5, 10.5, 28.0], "elements": "O Si Si O O Si Si O O Si O O Si O O O O O Si O O O O O O O O O Si O O Si O O O Si Si O O O Si O O O Si O O Si O O Si Si Si O Si O O O O Si O O Si Si Si O Si Si O O O O O O Hf O Hf Hf O O O O Hf Hf O Hf O O O O O O Hf Hf O O Hf Hf O O Hf O O Hf Hf O O O O Hf Hf O O Hf O O Hf O O O O O Hf O O Hf O Hf O Hf O O O O Hf O O O Hf O O O O Hf O O O O O B O Mg Mg Mg O B O B O O Mg B", "tags": "011101000001011010001111010101010000000011110111101000111001010111011001112211222121221112221211221122122221111211211122121212111222221211221121111111111111111111", "positions_angstrom": [[0.079, 10.281, 7.5], [8.113, 2.954, 11.431], [6.991, 5.578, 10.65], [1.096, 3.693, 9.646], [1.404, 2.57, 7.296], [6.697, 3.232, 8.934], [5.028, 10.358, 6.865], [2.867, 2.865, 5.186], [10.083, 4.404, 7.52], [9.795, 4.608, 5.909], [2.537, 8.238, 8.269], [7.968, 2.719, 9.796], [1.362, 2.436, 5.675], [9.066, 8.559, 11.436], [4.902, 0.266, 10.948], [9.0, 10.304, 5.341], [8.026, 6.706, 10.107], [5.268, 10.115, 8.444], [1.043, 3.939, 8.096], [8.203, 4.44, 5.557], [8.702, 9.082, 8.876], [5.737, 6.368, 11.29], [0.968, 2.124, 11.603], [1.286, 6.456, 9.93], [4.459, 1.349, 6.561], [0.329, 10.17, 12.237], [0.972, 0.906, 5.284], [4.329, 8.256, 10.115], [0.024, 10.211, 5.863], [1.345, 4.826, 12.015], [4.045, 9.175, 6.332], [5.306, 1.841, 11.088], [6.815, 3.069, 7.34], [0.403, 8.743, 5.342], [2.076, 5.134, 7.701], [9.358, 0.05, 8.553], [3.682, 5.298, 7.923], [0.218, 3.483, 5.148], [10.279, 6.094, 5.459], [7.656, 1.917, 5.222], [4.322, 6.718, 10.618], [0.831, 7.506, 12.255], [9.544, 3.875, 11.342], [4.111, 2.468, 11.973], [0.621, 7.326, 6.082], [3.968, 5.6, 9.49], [6.705, 2.054, 11.895], [5.278, 9.551, 9.96], [6.714, 9.041, 10.464], [2.228, 7.192, 5.871], [0.151, 8.745, 11.483], [4.264, 2.882, 6.032], [7.805, 0.562, 6.086], [8.265, 0.832, 7.631], [10.287, 1.038, 11.527], [5.405, 2.474, 9.589], [6.585, 4.809, 9.289], [6.435, 10.212, 6.082], [4.238, 3.925, 7.29], [1.659, 6.322, 11.518], [4.31, 6.599, 7.17], [0.734, 8.9, 9.974], [3.308, 7.849, 6.88], [0.614, 3.646, 11.175], [1.16, 7.736, 8.929], [9.813, 0.739, 9.968], [7.058, 3.302, 5.77], [8.108, 8.324, 10.175], [3.217, 6.614, 11.782], [5.545, 3.432, 5.153], [0.199, 7.421, 7.666], [9.011, 1.721, 12.348], [3.262, 4.062, 15.627], [2.614, 2.062, 13.792], [4.244, 3.799, 21.326], [0.362, 3.802, 22.801], [3.308, 9.472, 17.986], [1.408, 6.786, 16.072], [5.659, 5.554, 20.843], [3.13, 5.549, 21.038], [2.804, 0.298, 22.849], [1.978, 2.384, 17.106], [6.908, 2.048, 22.427], [3.244, 3.981, 17.728], [8.381, 5.549, 21.039], [6.908, 9.048, 22.427], [3.009, 6.322, 14.948], [4.622, 2.405, 17.063], [7.105, 3.299, 18.237], [8.053, 7.298, 22.85], [5.613, 3.802, 22.798], [5.657, 2.052, 20.841], [3.277, 1.724, 15.639], [1.659, 9.047, 22.428], [3.409, 10.386, 16.298], [8.283, 3.906, 15.091], [1.658, 5.548, 22.429], [4.245, 7.299, 21.328], [10.045, 7.251, 19.197], [4.366, 7.897, 16.837], [1.658, 2.048, 22.427], [0.363, 0.302, 22.8], [1.599, 0.089, 18.628], [9.496, 3.799, 21.326], [9.495, 7.301, 21.327], [0.362, 7.304, 22.803], [0.408, 2.053, 20.843], [8.047, 9.229, 13.86], [9.631, 0.422, 19.138], [0.578, 5.445, 18.822], [6.346, 5.037, 18.875], [3.131, 9.048, 21.039], [7.779, 0.906, 15.435], [8.739, 4.233, 17.007], [8.054, 0.298, 22.849], [9.737, 3.941, 19.094], [8.445, 0.692, 17.282], [7.72, 5.779, 17.75], [2.803, 7.296, 22.851], [3.13, 2.051, 21.037], [4.122, 7.572, 19.103], [8.38, 9.05, 21.038], [0.127, 9.131, 18.652], [2.804, 3.798, 22.852], [1.785, 3.73, 19.159], [9.494, 0.3, 21.325], [4.263, 0.329, 19.174], [5.58, 1.812, 18.695], [9.415, 9.433, 16.958], [4.244, 0.3, 21.326], [5.612, 0.303, 22.799], [0.409, 5.554, 20.844], [8.38, 2.05, 21.037], [5.612, 7.302, 22.802], [9.724, 9.527, 14.906], [0.409, 9.052, 20.843], [5.775, 8.892, 14.178], [9.674, 2.307, 17.177], [6.909, 5.548, 22.428], [5.659, 9.052, 20.844], [1.58, 8.282, 17.489], [4.88, 5.719, 17.701], [8.054, 3.798, 22.851], [0.678, 2.032, 18.641], [7.327, 4.495, 11.868], [5.069, 5.297, 14.562], [10.416, 5.472, 16.801], [10.45, 0.755, 14.804], [4.829, 1.507, 14.116], [7.028, 8.298, 14.054], [2.274, 5.779, 17.74], [6.371, 0.27, 14.188], [6.968, 5.081, 14.021], [9.102, 2.111, 14.511], [0.447, 7.998, 14.919], [3.802, 5.142, 14.991], [4.62, 3.727, 19.256], [3.844, 2.004, 13.24], [6.822, 0.403, 18.232], [7.175, 6.981, 14.251], [4.935, 7.319, 14.969], [4.438, 7.036, 17.889]]}, "structure_after_r2SCAN": {"cell_angstrom": [10.5, 10.5, 28.0], "elements": "O Si Si O O Si Si O O Si O O Si O O O O O Si O O O O O O O O O Si O O Si O O O Si Si O O O Si O O O Si O O Si O O Si Si Si O Si O O O O Si O O Si Si Si O Si Si O O O O O O Hf O Hf Hf O O O O Hf Hf O Hf O O O O O O Hf Hf O O Hf Hf O O Hf O O Hf Hf O O O O Hf Hf O O Hf O O Hf O O O O O Hf O O Hf O Hf O Hf O O O O Hf O O O Hf O O O O Hf O O O O O B O Mg Mg Mg O B O B O O Mg B", "tags": "011101000001011010001111010101010000000011110111101000111001010111011001112211222121221112221211221122122221111211211122121212111222221211221121111111111111111111", "positions_angstrom": [[0.079, 10.281, 7.5], [8.041, 3.018, 11.406], [6.91, 5.6, 10.567], [1.067, 3.702, 9.649], [1.404, 2.57, 7.296], [6.653, 3.237, 8.907], [5.028, 10.358, 6.865], [2.867, 2.865, 5.186], [10.083, 4.404, 7.52], [9.795, 4.608, 5.909], [2.537, 8.238, 8.269], [7.917, 2.759, 9.785], [1.362, 2.436, 5.675], [9.019, 8.437, 11.416], [4.808, 0.302, 10.929], [9.0, 10.304, 5.341], [7.904, 6.729, 9.973], [5.268, 10.115, 8.444], [1.043, 3.939, 8.096], [8.203, 4.44, 5.557], [8.698, 9.085, 8.869], [5.695, 6.39, 11.281], [0.874, 2.127, 11.579], [1.252, 6.494, 9.932], [4.459, 1.349, 6.561], [0.108, 10.204, 12.281], [0.972, 0.906, 5.284], [4.307, 8.278, 10.12], [0.024, 10.211, 5.863], [1.271, 4.863, 12.004], [4.045, 9.175, 6.332], [5.197, 1.882, 10.988], [6.815, 3.069, 7.34], [0.403, 8.743, 5.342], [2.076, 5.134, 7.701], [9.358, 0.05, 8.553], [3.682, 5.298, 7.923], [0.218, 3.483, 5.148], [10.279, 6.094, 5.459], [7.656, 1.917, 5.222], [4.275, 6.742, 10.616], [0.81, 7.54, 12.284], [9.492, 3.924, 11.355], [3.984, 2.666, 11.694], [0.621, 7.326, 6.082], [3.931, 5.621, 9.492], [6.563, 2.105, 11.875], [5.243, 9.582, 9.968], [6.696, 9.107, 10.472], [2.228, 7.192, 5.871], [0.078, 8.748, 11.512], [4.264, 2.882, 6.032], [7.805, 0.562, 6.086], [8.265, 0.832, 7.631], [10.163, 1.089, 11.502], [5.378, 2.417, 9.473], [6.47, 4.809, 9.236], [6.435, 10.212, 6.082], [4.238, 3.925, 7.29], [1.611, 6.352, 11.518], [4.31, 6.599, 7.17], [0.713, 8.933, 10.014], [3.308, 7.849, 6.88], [0.56, 3.666, 11.172], [1.144, 7.778, 8.937], [9.774, 0.756, 9.946], [7.058, 3.302, 5.77], [8.054, 8.331, 10.14], [3.173, 6.63, 11.775], [5.545, 3.432, 5.153], [0.199, 7.421, 7.666], [8.867, 1.765, 12.244], [2.931, 4.745, 15.402], [2.49, 2.758, 13.533], [4.012, 4.488, 21.076], [0.13, 4.491, 22.551], [3.066, 10.154, 17.757], [1.214, 7.446, 15.842], [5.428, 6.243, 20.593], [2.898, 6.238, 20.788], [2.572, 0.987, 22.599], [1.734, 3.038, 16.884], [6.676, 2.737, 22.177], [2.986, 4.652, 17.49], [8.149, 6.238, 20.789], [6.677, 9.736, 22.177], [2.818, 7.0, 14.711], [4.369, 3.101, 16.81], [6.85, 4.018, 18.015], [7.821, 7.986, 22.6], [5.381, 4.491, 22.548], [5.425, 2.741, 20.591], [3.024, 2.38, 15.406], [1.427, 9.736, 22.178], [3.103, 11.049, 16.076], [8.078, 4.539, 14.95], [1.427, 6.237, 22.179], [4.013, 7.988, 21.078], [9.805, 7.93, 18.958], [4.122, 8.588, 16.586], [1.427, 2.737, 22.177], [0.131, 0.991, 22.55], [1.352, 0.766, 18.405], [9.264, 4.488, 21.077], [9.263, 7.99, 21.077], [0.13, 7.992, 22.553], [0.176, 2.742, 20.593], [7.915, 9.736, 13.622], [9.376, 1.102, 18.879], [0.356, 6.14, 18.582], [6.077, 5.755, 18.626], [2.899, 9.737, 20.789], [7.773, 1.449, 15.122], [8.501, 4.941, 16.849], [7.822, 0.987, 22.599], [9.501, 4.62, 18.836], [8.222, 1.304, 17.044], [7.477, 6.499, 17.543], [2.572, 7.985, 22.601], [2.898, 2.74, 20.788], [3.912, 8.24, 18.861], [8.148, 9.738, 20.788], [-0.109, 9.794, 18.389], [2.573, 4.487, 22.602], [1.534, 4.406, 18.914], [9.262, 0.989, 21.075], [4.023, 1.035, 18.926], [5.334, 2.508, 18.431], [9.241, 10.098, 16.689], [4.012, 0.989, 21.076], [5.38, 0.992, 22.549], [0.178, 6.242, 20.594], [8.149, 2.739, 20.787], [5.38, 7.991, 22.552], [9.592, 10.25, 14.604], [0.177, 9.741, 20.593], [5.619, 9.55, 13.962], [9.424, 2.964, 16.876], [6.677, 6.237, 22.178], [5.427, 9.741, 20.594], [1.36, 8.939, 17.285], [4.635, 6.404, 17.416], [7.823, 4.487, 22.601], [0.437, 2.7, 18.392], [7.263, 4.546, 11.788], [4.832, 5.858, 14.362], [10.192, 6.151, 16.576], [10.491, 1.425, 14.601], [4.652, 2.043, 13.964], [6.838, 8.893, 13.859], [2.052, 6.473, 17.53], [6.338, 0.917, 13.785], [6.734, 5.636, 13.879], [9.146, 2.821, 14.615], [0.237, 8.667, 14.736], [3.555, 5.788, 14.766], [4.372, 4.42, 19.008], [3.714, 2.491, 13.033], [6.54, 1.098, 17.891], [6.873, 7.559, 14.098], [4.782, 7.94, 14.736], [4.202, 7.722, 17.631]]}, "run_times": ["melt and quench of 2 cells with the learned potential PET-MAD, 64 runs (162 atoms): 2,674 to 4,575 s each on 4 vCPUs (AMD EPYC, Intel Xeon).", "r²SCAN relaxation, 128 runs (162 atoms): 99 to 1,332 s each on 16 vCPUs (AMD EPYC, Intel Xeon).", "HSE06 single point, 4 runs (162 atoms): 365 to 832 s each on 16 vCPUs (AMD EPYC, Intel Xeon)."]}